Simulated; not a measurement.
{"formula": "Li3TaO4", "space_group": "C2/c", "property": "point defect", "of": {"defect": "interstitial Li"}, "method": {"name": "r²SCAN supercell at one k-point, searched from several starting structures in PBEsol, corrected for its size, and set against HSE06's band edges", "program": "VASP 6.6.1, with our DFT code for the band edges and the permittivity, and pydefect 0.10.1 for the correction", "known_error": "This sort of defect wasn't checked systematically, but donors' levels deeper than 0.1 eV were 0.4 eV from measured ones on average, and anion vacancies' 0.6 eV; formation energies were 0.5 eV off for Schottky and Frenkel pairs, nearly all in halides, and a like calculation of neutral oxygen vacancies was 0.8 eV off."}, "notes": ["Charges from +1 to −3 were calculated, in a supercell of 128 atoms whose images lie 9.3 Å apart. There, at one mean-value k-point, away from Γ, VASP relaxed twelve defect structures with PBEsol, and then, with r²SCAN, the best at each charge that the defect held. A relaxation stops, often at its first step in the second functional, once it is predicted to gain under 4 meV more in the first or 8 meV in the second, and that gain is counted. One that runs out of steps may have up to 50 meV left. The size correction (after Kumagai and Oba) uses a static permittivity of 14 to 21 by axis.", "Each charge's spin was chosen in PBEsol, at a k-point that splits degenerate levels, so a higher one may be the true one. Only its likeliest places were calculated, so a lower one may have been missed. Only the nearest neighbours are listed, so longer bonds may be left out. In such a compound of Ta, HSE06's gap may be too wide as well as too narrow, and the levels' depths err with it. The edges' error also passes into the formation energies of charged states, and of those with a shallow or localised carrier.", "The remaining notes are on the crystal's structure and ground state.", "In a wide-gap oxide of Ti, V, Nb, Ta, Mo or W, the gap in r²SCAN is typically 0 to 15% below the measured edge of absorption, by our tests."], "caution": "Some of these results are doubtful; see the notes after them.", "values": {"host_band_gap_eV": 6.21, "stable_charges": null, "transition_levels": [{"charges": "+1/0", "above_valence_band_eV": 4.98, "below_conduction_band_eV": 1.24, "kind": "electron localised at the defect"}, {"charges": "0/-1", "above_valence_band_eV": null, "below_conduction_band_eV": null}], "formation_energy_with_fermi_level_at_valence_band_top_eV": {"+1": -3.33, "0": 1.65, "-1": null}, "formation_energy_with_fermi_level_in_mid_gap_eV": -0.22, "growth_for_these_energies": {"favours_the_defect": "most", "chemical_potentials_from_elements_at_0_K_eV": {"Li": -0.73}, "in_equilibrium_with": ["elemental Ta", "solid Li₈Ta₂O₉ (structure by analogy)"]}, "opposite_growth": {"chemical_potentials_from_elements_at_0_K_eV": {"Li": -2.93}, "in_equilibrium_with": ["O₂ gas at 1000 K and 1 bar", "solid LiTaO₃ from the Materials Project"], "adds_to_formation_energy_eV": 2.19}, "unpaired_electrons": {"+1": 0, "0": 1, "-1": 0}, "capture_of_a_carrier": {"charge_before": 0, "captures": "hole", "zero_phonon_line_eV": 4.98, "relaxation_energy_eV": 1.37, "mean_phonon_energy_meV": 66, "huang_rhys_factor": 20.7, "classical_barrier_to_nonradiative_capture_eV": 2.36, "emission_peak_if_radiative_eV": 3.6, "emission_width_at_300_K_eV": 0.77}}, "structure": {"cell": {"a": 8.478, "b": 8.494, "c": 9.28, "beta": 117.06}, "sites": [["Li", "8f", 0.0413, 0.1023, 0.1251], ["Li", "8f", 0.1809, 0.3767, 0.3637], ["Li", "8f", 0.1869, 0.1186, 0.8862], ["Ta", "8f", 0.0796, 0.3583, 0.6248], ["O", "8f", 0.0578, 0.3904, 0.1126], ["O", "8f", 0.0606, 0.1372, 0.6179], ["O", "8f", 0.1657, 0.3762, 0.8625], ["O", "8f", 0.1956, 0.1249, 0.3678]], "relaxed_in": "r²SCAN", "starting_structure": "a measured one from the Crystallography Open Database"}, "ground_state": {"method": "r²SCAN", "program": "our DFT code", "energy_above_hull_meV_per_atom": 0, "magnetic_order": "none"}, "notes_on_the_results": {"notes": ["Aligned by the mean electrostatic potential, HSE06's valence-band top lies 0.76 eV below r²SCAN's, and its conduction-band bottom 0.32 eV above r²SCAN's, whose gap is 5.13 eV with the supercell's settings. These values leave out spin–orbit coupling, which narrows the ground state's gap by 0.05 eV. Unless it is said below, a deep level stays put while those edges move, so its depth changes by that edge's shift.", "At the level (+1/0) the electron is localised on a pair of Ta that were 3.17 Å apart. Its energy is taken from the orbital that it fills, in the distorted cell with that orbital empty, since r²SCAN would spread it out, and moves with the conduction-band bottom from r²SCAN to HSE06.", "At a charge of +1, it has 4 O at 1.86 to 1.88 Å and 4 Li at 2.17 Å. At a charge of −2, with one unpaired electron and 77% of the atoms' spin on two Ta, it has 4 O at 1.86 to 1.91 Å and 2 Li at 2.22 Å. At a charge of −3, with two unpaired electrons and 79% of the atoms' spin on three Ta, it has 4 O at 1.85 to 1.91 Å and 2 Li at 2.22 Å. At a charge of 0 the defect has the localised electron. It is shared by two Ta, which close from 3.17 to 2.92 Å and hold 41% and 31% of its orbital.", "At a charge of −1 it or the atoms near it can rearrange, but the best such structure that was found misses being stable by 0.56 eV where it comes nearest: it has 4 O at 1.75 to 1.99 Å.", "From its element at 0 K, whatever else that would form, it costs 0.74 eV less.", "At a charge of 0 the defect can capture a hole from the valence-band top, which frees 4.98 eV. The atoms then move, by 2.9 amu^½ Å in mass-weighted distance, and give 1.37 eV to phonons, so the emission peaks at 3.60 eV. Of that relaxation, 0.35 eV is the correction for the cell's size, mostly for the ions' polarisation beyond it. The motion and its forces are only those within the cell. By the forces that set off that motion, the phonons' mean energy is 66 meV, and so the Huang–Rhys factor is 21. That makes the band 0.71 eV wide at half its height in the cold, and 0.77 eV at 300 K. The two states' parabolas cross 2.4 eV up, which is the classical barrier to capture without light. Any error in HSE06's gap passes into these energies. Stiff modes rule the phonons' mean energy, so the Huang–Rhys factor is a lower bound. The hole is taken from its band's edge, though by this method it first traps itself in this crystal, by 0.82 eV, which would lower the zero-phonon line by as much. In our tests in GaN, this method's emission peaks were 0.15 to 0.9 eV too low.", "At a charge of −2 or −3 the defect has more electrons than its kind usually holds. The extra electrons may be trapped on the host's atoms beside it, and no run shows whether they would be lower if trapped far away.", "The closed shell at a charge of −1 came out unstable beside a stable open one, from whose structure it wasn't started. So a lower form or spin of it may have been missed, and its energy and levels aren't settled. A charge more negative than 0 would be unusual for this defect, and isn't counted. By this method an electron also traps itself in the perfect crystal, by 1.01 eV, so no more than the rest of its depth binds it to the defect. Whether a charge more negative than −1 is stable isn't known, since that turns on an energy that this method can't give.", "These numbers aren't settled, and are only for information. The charges that came out stable are +1, 0, −2 and −3. With the Fermi level at the valence-band top, the formation energy came out at 7.80 eV at a charge of −1, 12.84 eV at −2 and 18.65 eV at −3. Counted from the valence-band top, the runs put the level (0/−2) at 5.59 eV and the level (−2/−3) at 5.81 eV.", "O₂ is taken as no richer than at 1000 K and 1 bar, and all else is at 0 K. With the Fermi level less than 3.33 eV above the valence-band top its energy is below zero, so it would form until it had pushed the Fermi level back."]}, "run_times": {"this_property": ["Our DFT code, r²SCAN single point (32 atoms, 32 k-points): 11 s on 4 vCPUs (AMD EPYC).", "Our DFT code, HSE06 single point with band energies (32 atoms, 18 k-points, bands at 3 k-points): 64 s on 16 vCPUs (AMD EPYC).", "Our DFT code, r²SCAN single point with band energies (32 atoms, 72 k-points, bands at 4 k-points): 7 s on 16 vCPUs (AMD EPYC).", "Our DFT code, r²SCAN DFPT Γ-point phonons, permittivity and Born charges with their ground state (32 atoms, 32 k-points, further k-points of its own for the field's response): 52 s on 16 vCPUs (AMD EPYC).", "pydefect, finite-size charge corrections, 19 runs: 2 to 5 s each on 4 vCPUs, summing to 69 s.", "Its runs, timed or not, include those on the perfect crystal, and any on an element, but not those behind its hull of competing phases."]}}